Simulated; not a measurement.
{"formula": "Cs3Ag2PuBr9", "space_group": "P-3m1", "property": "electric field gradients and quadrupole couplings", "method": {"name": "r²SCAN+U (U = 1 eV on Pu)", "program": "dft", "known_error": "In our tests on 74 crystals, none a known magnet or with a U, 83 quadrupole couplings lay typically 10% from the measured ones, but small ones can be far off, and in four salts with nearly degenerate d orbitals Fe's Mössbauer splittings were mostly 1.6 to 3 times too large."}, "notes": ["The gradients are for atoms at rest. Vzz is the tensor's principal value of largest size. A coupling is the size of eQVzz/h, for the isotope's tabulated quadrupole moment Q (Stone, IAEA, INDC(NDS)-0833, 2021). A site's number counts its element's sites in the structure's order.", "Spin–orbit coupling is left out, which can move the gradients at and beside Pu. In our tests it moved some heavy elements' by next to nothing, and Bi's in Bi₂Se₃ by over half.", "The remaining notes are on the crystal's structure and ground state.", "r²SCAN+U can choose the wrong magnetic order, or give one to a crystal that really has none."], "caution": "Some of these results are doubtful; see the notes after them.", "values": {"sites": {"Cs1": {"Vzz_1e21_V_per_m2": 2.39, "asymmetry": 0.25, "isotope": "133Cs", "quadrupole_coupling_size_MHz": 0.198, "highest_NQR_line_MHz": 0.042}, "Cs2": {"Vzz_1e21_V_per_m2": -1.02, "asymmetry": 0.36, "isotope": "133Cs", "quadrupole_coupling_size_MHz": 0.085, "highest_NQR_line_MHz": 0.018}, "Ag": {"Vzz_1e21_V_per_m2": -1.14, "asymmetry": 0.3}, "Pu": {"Vzz_1e21_V_per_m2": null}, "Br1": {"Vzz_1e21_V_per_m2": 32.4, "asymmetry": 0.01, "Vzz_axis": "towards a neighbouring Ag", "isotope": "79Br", "quadrupole_coupling_size_MHz": 242, "highest_NQR_line_MHz": 121}, "Br2": {"Vzz_1e21_V_per_m2": 15.3, "asymmetry": 0.1, "Vzz_axis": "along its bonds to Ag and Pu", "isotope": "79Br", "quadrupole_coupling_size_MHz": 114, "highest_NQR_line_MHz": 57.2}}}, "structure": {"cell": {"a": 7.929, "c": 9.771}, "sites": [["Cs", "1a", 0, 0, 0], ["Cs", "2d", "1/3", "2/3", 0.3107], ["Ag", "2d", "1/3", "2/3", 0.851], ["Pu", "1b", 0, 0, 0.5], ["Br", "3e", 0.5, 0, 0], ["Br", "6i", 0.1688, 0.8312, 0.665]], "relaxed_in": "r²SCAN+U (U = 1 eV on Pu)", "starting_structure": "a calculated one from the Alexandria database"}, "ground_state": {"method": "r²SCAN+U", "program": "dft", "energy_above_hull_meV_per_atom": 13, "magnetic_order": "ferromagnetic"}, "notes_on_the_results": {"notes": ["In 10²¹ V/m², Vzz comes out as +14.9 (asymmetry 0.42) at Pu. That isn't given as a value, since the f shell may be partly filled, and this calculation can't be relied on for which of its orbitals are filled.", "By Löwdin's projections, Br1's p orbital along the axis of Vzz holds 1.68 electrons, and the two across it 1.89 each on average; Br2's p orbital along the axis of Vzz holds 1.72 electrons, and the two across it 1.83 each on average. These counts move charge from anions to cations, so they compare only between sites with like neighbours, and to about 0.03 electron. In our tests such counts followed large changes of a gradient, but not always those of about 10%.", "At Cs1, Cs2 and Ag, a coarser mesh of k-points may change the gradient by up to a quarter, or by 0.04 × 10²¹ V/m² where it is small.", "The gradients are those of the magnetic state, whose order, uneven filling of the orbitals or slight distortion can give a site a gradient or an asymmetry that the structure's symmetry forbids. Where it makes a site's atoms differ, the largest is given. Vzz runs from +28.7 to +32.4 at Br1 and from +14.4 to +15.3 at Br2. An NQR line leaves out the hyperfine field of that order, which would split it.", "The remaining notes are on the crystal's structure and ground state.", "The ground state's moments on plutonium are the spins alone, without the orbital moments that spin–orbit coupling brings. The real moments on plutonium, and their order, may be quite different, or they may vanish.", "An order of the f orbitals strains the crystal by up to 0.7% and shifts atoms by up to 0.02 Å, which is averaged out in the structure that is given.", "The electrons with a U may settle in several states, and this is the lowest that a search found in this cell.", "The ground state's Fermi level lies about 0.2 eV below a gap of about 0.8 eV, with 1 hole between them for every 15 atoms.", "The crystal comes out as a metal with its U, which suits insulators: a U favours moments, and an order of charges or orbitals that would open a gap can be missed."]}, "run_times": {"this_property": ["r²SCAN+U single point with electric field gradients, 2 runs (15 atoms, spin-polarised): 3.4 min (180 k-points) and 6.8 min (384 k-points) on 16 vCPUs (Intel Xeon).", "r²SCAN+U single point (15 atoms, 196 k-points, spin-polarised): 4.1 min on 16 vCPUs (Intel Xeon).", "Together these used 3.8 vCPU-hours."]}}